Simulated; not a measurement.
{"formula": "CuC10N4H4S4Cl2", "space_group": "P-1", "property": "refractive index and optical absorption", "method": {"name": "r²SCAN+rVV10 by independent particles, moved to HSE06's gap, without excitons, local fields, phonons or spin–orbit coupling", "program": "dft", "known_error": "We have no test on magnets, and in our tests on 54 other crystals with direct gaps over 1.2 eV, it missed the refractive index measured below the gap by 3% on average."}, "notes": ["The onsets share the error of HSE06's gap. In our tests on 44 magnetic insulators of 3d metals, HSE06 missed the measured gap, mostly an edge of absorption, by 0.7 eV on average, and was usually too wide.", "The remaining notes are on the crystal's structure and ground state.", "r²SCAN binds monovalent Cu in halides too weakly against divalent Cu and the metal, by 0.3 to 0.5 eV for each Cu atom in our tests against measurement. So it makes the real CuCl, CuBr and CuI unstable, and halides with less Cu too stable.", "Without a U, the gap in r²SCAN+rVV10 of a compound with moments on an open d shell can be several times too narrow.", "r²SCAN+rVV10 can choose the wrong magnetic order, or give one to a crystal that really has none."], "caution": "Some of these results are doubtful; see the notes after them.", "structure": {"cell": {"a": 3.807, "b": 7.917, "c": 11.31, "alpha": 99.29, "beta": 97.78, "gamma": 91.88}, "sites": [["Cu", "1a", 0, 0, 0], ["C", "2i", 0.0601, 0.6605, 0.8576], ["C", "2i", 0.0787, 0.5326, 0.7607], ["C", "2i", 0.1336, 0.1565, 0.2717], ["C", "2i", 0.134, 0.2943, 0.3696], ["C", "2i", 0.4076, 0.0471, 0.4629], ["N", "2i", 0.0192, 0.4448, 0.3539], ["N", "2i", 0.0389, 0.1811, 0.1582], ["H", "2i", 0.1278, 0.6405, 0.9499], ["H", "2i", 0.1708, 0.4082, 0.7751], ["S", "2i", 0.2534, 0.9613, 0.3112], ["S", "2i", 0.2956, 0.2557, 0.5138], ["Cl", "2i", 0.3448, 0.1716, 0.9205]], "relaxed_in": "r²SCAN+rVV10", "starting_structure": "a measured one from the Crystallography Open Database"}, "values": {"refractive_index_at_long_wavelengths": 2.19, "electronic_permittivity": 4.82, "refractive_index_at_589_nm": 2.35, "refractive_index_at_589_nm_by_polarisation": {"at 21° from a": 1.71, "at 49° from b": 2.14, "at 43° from b": 3.0}, "birefringence_at_long_wavelengths": 0.832, "birefringence_at_589_nm": 1.299, "abbe_number": null, "onset_of_direct_absorption_at_1_per_μm_eV": 1.45, "onset_above_band_gap_eV": 0.04, "onset_of_direct_absorption_at_10_per_μm_eV": 2.79, "direct_absorption_at_589_nm_per_μm": 0, "efficiency_of_an_ideal_solar_cell_0.5_μm_thick_by_direct_absorption_percent": 16.6}, "ground_state": {"method": "r²SCAN+rVV10", "program": "dft", "energy_above_hull_meV_per_atom": 293, "magnetic_order": "antiferromagnetic"}, "notes_on_the_results": {"notes": ["Every transition is moved up by 1.13 eV, which makes the least direct gap 1.45 eV, as in HSE06. The band gap in HSE06 is 1.41 eV, and without phonons nothing is absorbed between the two.", "The transition across r²SCAN+rVV10's least direct gap is forbidden or nearly so: its Kane energy 2|p|²/m is under 0.01 eV. The first transition at that point whose mean Kane energy is 1 eV or more lies 1.37 eV higher.", "The polarisations' onsets lie close together: their spread, from where one reaches 1 per μm to where all do, is 0.05 eV.", "Up to 8 eV, the mean ε₂, smoothed, has 5 peaks, of which the lowest in energy and the most prominent are 1.1 at 1.6 eV, 10 at 2.9 eV, 3.8 at 4.6 eV and 4.1 at 5.8 eV.", "The mean index rises by 0.5466 from 656 to 486 nm, for an Abbe number of 2.5, which doesn't count, since the crystal absorbs at or near those wavelengths.", "Sunlight (AM1.5G) offers 32.5 mA/cm² above the band gap of 1.41 eV, of which a film 500 nm thick on a mirror, with no reflection at its front, absorbs 16.5. With only the radiative loss of a perfect absorber with that gap, a film's efficiency would be 16.6%. That is as uncertain as the absorption near the edge.", "The shift exceeds the gap that it corrects, so the strength of the absorption near the edge is uncertain. Where that absorption is strong, the index is uncertain too, even at long wavelengths. In a magnet one shift for all transitions is crude, and those within an ion's own shell, which colour many such crystals, are missing. Local fields would lower the index and the absorption most for light polarised perpendicular to its chains."]}, "run_times": {"this_property": ["HSE06 single point with band energies (50 atoms, 12 k-points, bands at 6 k-points, spin-polarised): 55 s on 32 vCPUs (AMD EPYC).", "r²SCAN+rVV10 single point with independent-particle optics, 2 runs (50 atoms, 72 k-points, spin-polarised): 99 s (1 k-point for the optics, 57 empty bands) and 70 min (144 empty bands) on 16 vCPUs (AMD EPYC).", "Together these used 20 vCPU-hours."]}}